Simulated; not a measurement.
{"formula": "RuAs2", "space_group": "Pnnm", "property": "an insulator's gap by self-consistent GW, the same whatever the starting functional", "method": {"name": "QSGW, starting from the crystal as relaxed in r²SCAN", "program": "VASP 6.6.1; our DFT code", "as_run": ["QSGW, by VASP on top of our DFT code's G₀W₀, on the structure that r²SCAN relaxed in our DFT code, without spin–orbit coupling or phonons. Starting from HSE06, the levels and orbitals are iterated in both G and the screening."], "by_quantity": ["band gap, least direct gap: QSGW"], "in_general": "Quasiparticle self-consistent GW iterates the levels and orbitals until they reproduce themselves, so it doesn't depend on the starting functional. Its screening lacks the attraction between electrons and holes and is too weak, so its gaps were 0.55 eV wider than measured ones on average over 154 crystals (Großmann and colleagues, 2025). Spin–orbit coupling and phonons, which both narrow gaps, are left out. Our DFT code calculates the first step and VASP the further cycles. Our own scripts extrapolate the first step in plane waves and k-points, add the cycles' change, corrected for their coarse mesh, and interpolate onto denser bands."}, "notes": ["QSGW, by VASP on top of our DFT code's G₀W₀, on the structure that r²SCAN relaxed in our DFT code, without spin–orbit coupling or phonons. Starting from HSE06, the levels and orbitals are iterated in both G and the screening."], "values": {"band_gap_by_QSGW_in_eV": 0.9, "least_direct_gap_by_QSGW_in_eV": 1.28}, "structure": {"cell": {"a": 5.435, "b": 6.202, "c": 3.001}, "sites": [["Ru", "2a", 0, 0, 0], ["As", "4g", 0.1708, 0.3668, 0]], "relaxed_in": "r²SCAN", "starting_structure": "a measured one from the Crystallography Open Database"}, "notes_on_the_results": {"notes": ["Band gap by QSGW: 0.90 eV, indirect, from the zone-boundary point k = (0, 0.5, 0.5) to a point near k = (0, 0, 0.23). The least direct gap is 1.28 eV, at a point near k = (0.02, 0.22, 0.24). In r²SCAN the valence-band top lies elsewhere, at a point near k = (0.5, 0.5, 0.16). Here k is in the reciprocal axes of the conventional cell.", "Between the two edge states HSE06 gives a gap of 1.01 eV, one step of GW from it gives 1.12 and QSGW gives 0.90."], "on_the_method": {"caveats": ["The numerical error is about ±0.22 eV, its largest part from the wide broadening with which the cycles were run."], "uncertainty_of_the_calculation": {"band gap": "0.22 eV"}}}, "run_times": {"this_calculation": ["Our DFT code, G₀W₀@HSE06 quasiparticle energies with their ground state (6 atoms, 64 k-points, 276 bands, 100 eV screening cutoff): 66 s on 4 vCPUs (AMD EPYC).", "Our DFT code, G₀W₀@HSE06 quasiparticle energies with their ground state (6 atoms, 128 k-points, 276 bands, 100 eV screening cutoff): 45 s on 16 vCPUs (Intel Xeon).", "Our DFT code, G₀W₀@r²SCAN quasiparticle energies with their ground state, 4 runs (6 atoms, 4 k-points): from 4 s (276 bands, 100 eV screening cutoff) to 36 s (1,884 bands, 400 eV screening cutoff) on 4 vCPUs (AMD EPYC), summing to 59 s.", "Our DFT code, r²SCAN single point with band energies (6 atoms, 224 k-points, bands at 34 k-points): 5 s on 4 vCPUs (AMD EPYC)."]}}